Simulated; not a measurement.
{"what": "Modifying a surface, as before an etch: added Cl, on bare Pt(110)", "coverage": "16 Cl atoms in the cell, which is 18.4 per nm², or 2 for each (1×1) cell of the unreconstructed face", "series": "The coverage changes, through 1, 2, 4, 6, 8, 12 and 16 in the cell.", "method": "Plane-wave PAW DFT in our DFT code, with a smooth cutoff centred on 570 eV, a shifted 3×4 mesh, a dipole correction, and Gaussian smearing of 0.2 eV, extrapolated to zero. Slabs and gases were relaxed in r²SCAN+rVV10. RPBE and rev-vdW-DF2 are single points on the r²SCAN+rVV10 structures and lattice, and of those only rev-vdW-DF2 has dispersion. The cell keeps the untreated lattice, so a modified layer can be strained. Energies have no zero-point, thermal or spin–orbit terms, and none is a barrier. Each slab's energy had a search for lower electronic states, spin-polarised ones included. Each gas is the lowest of a few shapes, in each functional's own lowest spin, which needn't be the measured ground state.", "starting_surface": "Pt₆₄, over 87.2 Å². The slab was cut from the bulk crystal, with 8 atomic layers. The lowest 3 are held at the bulk's places. It lacks any reconstruction that needs a larger cell or another number of atoms, which the real clean face can have.", "search": "Basin hopping with short anneals, on the learned potentials PET-MAD-XS and PET-MAD-S (1.6), which have no spin, tried 20,120 structures, with the added atoms on the surface, in its bonds and beneath it. From the lowest, 200 more were tried on another learned potential. In at least one round the lowest there didn't count, as part of its layer had come off or stood too high. The lowest structures on like materials were also tried here, first on a learned potential. The surface's own atoms could move, but none was added or lost. A structure didn't count if a molecule had come off, if two like added atoms had bonded, if one lay among the held atoms, or if it stood over 6 Å above the starting top. DFT calculated 20 of them and relaxed 2, with PET-MAD-S choosing the optimiser's steps. The lowest in this cell needn't be the real surface's form, nor one that it can reach.", "known_errors": "This kind's check against measurements passed for structures, and missed for energies and levels. In r²SCAN+rVV10, 25 bond lengths of adatoms on metals, Si and Ge were off by a mean 1.3% (0.03 Å), and the commonest site was right in all 30 layers, though for I on Ni(100) the lowest structure was a rebuilt one, and not the measured overlayer. It overbound H, O, Cl and I on metals by a mean 12% of the bond to the free atom (0.41 eV in 14 cases, against a mark of 8%), and by 28% in the four with a halogen. On those 14, rev-vdW-DF2 erred by 12% and RPBE by 5%. They take the lowest calculated coverage, which can be below the measured one. In r²SCAN+rVV10, eight changes of a work function, ionisation energy or electron affinity were off by a mean 38% (0.51 eV, against a mark of 25%), and 11 of 12 measured signs were right. The largest error was 87% (2.6 eV), for O on diamond, where the search found a rebuilt layer that the real surface needn't have. Against nine measured enthalpies of reactions among main-group gases, the bare electronic energies were off by a mean 2% (0.16 eV) in r²SCAN+rVV10, 8% in RPBE, 5% in rev-vdW-DF2 and 2% in HSE06. Against four of tungsten's fluorides, which also lack spin–orbit coupling, r²SCAN+rVV10 overbound by a mean 7% (0.9 eV). Removal energies haven't been checked against measurements, and aren't etch rates. They can jump by several eV between coverages, with how well the hole heals. Of about 1,600 whose remaining atoms another calculation also reached, a fifth were over 10% lower with the rest in its lowest known form. RPBE's removal energies can be far below the others'. In one test each on Si, TiN and HfO₂, relaxing the slabs in RPBE at its own volume raised them by 1, 5 and 19% (up to 0.65 eV), which closed under a fifth of that difference. A second search, twice as hard and from another seed, ended over 0.05 eV a cell above or below the first in 3 of 78 plain overlayers, and in 33 of 76 rebuilt layers. Those 33 differed by a median 3% of the mean reaction energy (0.04 eV), and four by over 10%. On the same structures and one k-point, VASP differed from our DFT code by a mean 0.7% in both 173 reaction energies (0.01 eV) and 100 removal energies (0.03 eV). Lower structures can still have been missed. A rebuilt layer's shift of levels depends on the structure that its search ended in, which all the methods share. In 76 such layers a second search moved it by a mean 22% (0.24 eV) in r²SCAN+rVV10, and by up to 2 eV, with a change of sign. It moved 78 plain overlayers' shifts by a mean 4%, and seven of those by 0.05 to 0.5 eV.", "doubts": ["Some of these results are doubtful; see the notes after them."], "lowest_structure_in_r²SCAN+rVV10": "Back bonds broken in the cell: 32. Added atoms that lie beneath a neighbour: 2. Atoms other than H, N, O, S and halogens that lie over 1.2 Å from the starting places that they best match: 6 Pt (up to 4.8 Å; 4 lifted by over 1.5 Å, and at most 4.5).", "reaction_energies_eV (negative is downhill)": [{"reaction": "1/2 Cl₂(g) → Cl(surface)", "mean_from_the_starting_surface": {"r²SCAN+rVV10": -1.27, "RPBE": -0.75, "rev-vdW-DF2": -1.09}, "methods_on_its_sign": "they agree", "mean_from_12_to_16_in_the_cell": {"r²SCAN+rVV10": -0.81, "RPBE": -0.55, "rev-vdW-DF2": -0.62}}, {"reaction": "Cl(g) → Cl(surface)", "mean_from_the_starting_surface": {"r²SCAN+rVV10": -2.58, "RPBE": -2.04, "rev-vdW-DF2": -2.51}, "methods_on_its_sign": "they agree"}, {"reaction": "HCl(g) → Cl(surface) + 1/2 H₂(g)", "mean_from_the_starting_surface": {"r²SCAN+rVV10": -0.31, "RPBE": 0.16, "rev-vdW-DF2": -0.23}, "methods_on_its_sign": "they disagree, though the two with dispersion agree"}], "taking_off_an_atom": {"about": "The energy to take one atom of the surface into the gas, alone or with ligands from within 5 Å. PET-MAD-S ranked up to 12 unlike atoms that have enough within that reach, mostly with only their own and the nearest others, and DFT relaxed what the easiest of those left behind. That had no further search, so each value is an upper bound on its reaction's energy in this cell. A lone atom was taken from a modified site. Bonds and moves are net changes, since a like atom can drop into the hole. Only these products were tried.", "from_this_surface": [{"leaves_as": "Pt(g)", "its_unpaired_electrons_in_r²SCAN+rVV10": 2, "energy_eV": {"r²SCAN+rVV10": 6.35, "RPBE": 4.77, "rev-vdW-DF2": 5.94}, "methods_on_the_sign": "they agree", "bonds_cut": {"Pt–Cl": 4, "Pt–Pt": 2}, "net_bonds_gained_by_the_rest": {"Pt–Cl": 2}, "atoms_tried": 3, "largest_move_of_the_rest_Å": 1.04, "doubts": ["Some of these results are doubtful; see the notes after them."], "notes_on_the_results": {"doubts": ["In r²SCAN+rVV10 the program warned of: unconfirmed nonmagnetic state."]}}, {"leaves_as": "PtCl₂(g)", "its_unpaired_electrons_in_r²SCAN+rVV10": 2, "energy_eV": {"r²SCAN+rVV10": 3.61, "RPBE": 2.09, "rev-vdW-DF2": 3.19}, "methods_on_the_sign": "they agree", "bonds_cut": {"Pt–Cl": 4}, "net_bonds_gained_by_the_rest": {"Pt–Pt": 2}, "its_ligands": "It had 2 of its 2 ligands already.", "atoms_tried": 4, "largest_move_of_the_rest_Å": 2.59}, {"leaves_as": "PtCl₄(g)", "its_unpaired_electrons_in_r²SCAN+rVV10": 2, "energy_eV": {"r²SCAN+rVV10": 4.0, "RPBE": 1.9, "rev-vdW-DF2": 3.42}, "methods_on_the_sign": "they agree", "bonds_cut": {"Pt–Cl": 4}, "net_bonds_gained_by_the_rest": {"Pt–Pt": 2}, "its_ligands": "It had 4 of its 4 ligands already.", "atoms_tried": 4, "largest_move_of_the_rest_Å": 3.16}], "from_the_starting_surface": [{"leaves_as": "Pt(g)", "its_unpaired_electrons_in_r²SCAN+rVV10": 2, "energy_eV": {"r²SCAN+rVV10": 6.12, "RPBE": 4.68, "rev-vdW-DF2": 5.86}, "methods_on_the_sign": "they agree", "bonds_cut": {"Pt–Pt": 7}, "atoms_tried": 3, "largest_move_of_the_rest_Å": 0.16, "doubts": ["Some of these results are doubtful; see the notes after them."], "notes_on_the_results": {"doubts": ["It's magnetic in r²SCAN+rVV10 (15.1 μB over all atoms) but hardly or not at all in RPBE, so that may be r²SCAN's known excess of magnetism.", "In r²SCAN+rVV10 the program warned of: unconfirmed state.", "In RPBE the program warned of: unconfirmed state.", "In rev-vdW-DF2 the program warned of: unconfirmed state."]}}]}, "the_modified_layer": {"about": "All in r²SCAN+rVV10, as means over each group. For the surface's own atoms, two numbers are the values before and after the modification. Bonds are judged by distance. A back bond joins two of the starting surface's atoms, other than H and terminal groups, and counts as broken once it's 25% longer or another atom has gone into it. ICOHP (more negative for a stronger covalent bond, and not a bond energy) and the bond order ICOBI come from our DFT code's own, still provisional projection, and compare only between bonds of the same elements. Bader's charges are left out where their basins are in doubt. Löwdin's depend on the projection, and show only trends.", "added_atoms": [{"atoms": "14 Cl, bonded to 2 Pt", "height_over_those_Å": 0.75, "Bader_charge_e": -0.32, "Löwdin_charge_e": -0.21, "Cl–Pt": {"length_Å": 2.342, "range_Å": [2.31, 2.48], "ICOHP_eV": -2.64, "ICOBI": 0.41}}, {"atoms": "2 Cl, bonded to 2 Pt, with at least one of those over 0.6 Å above it", "height_over_those_Å": -0.57, "Bader_charge_e": -0.3, "Löwdin_charge_e": -0.17, "Cl–Pt": {"length_Å": 2.31, "ICOHP_eV": -2.89, "ICOBI": 0.47}}], "lowest_and_highest_added_atom_over_the_starting_top_Å": [0.87, 5.17], "mean_distance_to_the_nearest_like_added_atom_Å": {"Cl": 3.18}, "the_surface's_atoms": [{"atoms": "8 Pt, bonded to 1 Cl of the added atoms", "rise_Å": -0.11, "Bader_charge_e": [0.0, 0.14], "change_of_Löwdin_charge_e": 0.09, "size_of_the_Hirshfeld_moment_μB": [0.24, 0], "back_bonds_an_atom": {"before": 10.0, "kept": 7.2, "broken": 2.8}, "kept_back_bonds": {"to": "Pt", "length_Å": [2.78, 2.74], "ICOHP_eV": [-1.02, -1.18], "ICOBI": [0.159, 0.194]}}, {"atoms": "2 Pt, bonded to 4 Cl of the added atoms", "rise_Å": 1.22, "Bader_charge_e": [-0.03, 0.64], "change_of_Löwdin_charge_e": 0.49, "size_of_the_Hirshfeld_moment_μB": [0.37, 0], "back_bonds_an_atom": {"before": 7.0, "kept": 2.0, "broken": 5.0}, "kept_back_bonds": {"to": "Pt", "length_Å": [2.727, 3.015], "ICOHP_eV": [-1.25, -0.74], "ICOBI": [0.217, 0.116]}}, {"atoms": "4 lifted Pt, bonded to 4 Cl of the added atoms", "rise_Å": 4.47, "Bader_charge_e": [-0.03, 0.63], "change_of_Löwdin_charge_e": 0.41, "size_of_the_Hirshfeld_moment_μB": [0.37, 0], "back_bonds_an_atom": {"before": 7.0, "kept": 1.5, "broken": 5.5}, "kept_back_bonds": {"to": "Pt", "length_Å": [2.775, 3.379], "ICOHP_eV": [-1.21, -0.16], "ICOBI": [0.214, 0.04]}}], "broken_back_bonds_in_the_cell": 32, "the_cell's_net_and_summed_absolute_moments_μB": {"before": [19.29, 19.3]}}, "levels_eV": {"work_function_before_and_after": {"r²SCAN+rVV10": [5.34, 5.19], "RPBE": [5.12, 4.93], "rev-vdW-DF2": [5.57, 5.28]}, "its_change": {"r²SCAN+rVV10": -0.15, "RPBE": -0.18, "rev-vdW-DF2": -0.29}}, "other_structures": {"others_that_r²SCAN+rVV10_relaxed_to_within_0.01_to_0.2_eV_a_cell": 0}, "structure": {"about": "Relaxed in r²SCAN+rVV10, in Cartesian Å, and without its 38 deepest atoms.", "cell": [[11.102, 0.0, 0.0], [0.0, 7.851, 0.0], [0.0, 0.0, 29.0]], "added": ["Cl 4.04 2.62 16.77", "Cl 9.60 6.55 16.77", "Cl 6.91 0.78 16.10", "Cl 1.36 4.70 16.10", "Cl 2.31 0.18 16.08", "Cl 7.87 4.11 16.08", "Cl 5.17 6.17 15.50", "Cl 10.72 2.24 15.50", "Cl 10.24 7.35 13.57", "Cl 4.69 3.43 13.57", "Cl 7.57 5.56 12.75", "Cl 2.02 1.64 12.75", "Cl 6.62 0.96 12.56", "Cl 1.07 4.89 12.56", "Cl 3.96 6.84 12.48", "Cl 9.51 2.91 12.48"], "others": ["Pt 7.39 6.37 16.11", "Pt 1.84 2.44 16.11", "Pt 4.61 0.49 16.04", "Pt 10.16 4.42 16.04", "Pt 4.32 1.24 12.82", "Pt 9.87 5.17 12.82", "Pt 10.98 7.85 11.40", "Pt 5.43 3.92 11.40", "Pt 6.91 1.92 10.35", "Pt 1.36 5.84 10.35", "Pt 7.04 5.86 10.35", "Pt 1.49 1.93 10.35", "Pt 9.68 2.00 10.33", "Pt 4.13 5.93 10.33", "Pt 9.74 5.86 10.20", "Pt 4.19 1.94 10.20", "Pt 8.32 0.01 9.04", "Pt 2.77 3.94 9.04", "Pt 8.35 3.89 9.02", "Pt 2.80 7.82 9.02", "Pt 0.02 3.88 8.99", "Pt 5.57 7.80 8.99", "Pt 0.02 0.03 8.85", "Pt 5.57 3.95 8.85", "Pt 6.97 5.91 7.61", "Pt 1.42 1.98 7.61"]}, "notes_on_the_results": {"doubts": ["Of the starting surface: It's magnetic in r²SCAN+rVV10 (19.3 μB over all atoms) but hardly or not at all in RPBE, so that may be r²SCAN's known excess of magnetism.", "Of the starting surface: In r²SCAN+rVV10 the program warned of: unconfirmed state.", "Of the starting surface: In RPBE the program warned of: unconfirmed state.", "Of the starting surface: In rev-vdW-DF2 the program warned of: unconfirmed state."]}, "run_times": ["r²SCAN+rVV10 relaxation of the starting surface in our DFT code, with other functionals' single points (64 atoms): 4,188 s on 16 vCPUs (AMD EPYC).", "r²SCAN+rVV10 relaxations of a gas in our DFT code, with other functionals' single points, 7 runs (1 to 5 atoms): 29 to 3,098 s each on 8 vCPUs (AMD EPYC, Intel Xeon).", "relaxations with the treatment undone, on the learned potential PET-MAD-S (1.6): 26 s on 32 vCPUs (AMD EPYC).", "r²SCAN+rVV10 relaxations of the surfaces that products leave behind, in our DFT code, with other functionals' single points, 2 runs (63 to 79 atoms): 1,064 to 6,215 s each on 32 vCPUs (AMD EPYC, Intel Xeon).", "basin hopping on the learned potentials PET-MAD-XS and PET-MAD-S (1.6), 2 runs (80 atoms): 1,569 to 1,667 s each on 16 vCPUs (AMD EPYC).", "random changes to structures, with no calculation: 6 s on 4 vCPUs (Intel Xeon).", "relaxations with a learned potential, and not DFT, 2 runs (80 atoms): 1 to 24 s each on one shared H100.", "r²SCAN+rVV10 relaxations of a coverage's candidates in our DFT code, with other functionals' single points (80 atoms): 8,519 s on 32 vCPUs (AMD EPYC)."]}